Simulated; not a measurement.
{"formula": "Hf2N2S", "space_group": "P-3m1", "property": "point defect", "of": {"defect": "interstitial Hf"}, "method": {"name": "HSE06 supercell at one k-point, with the atoms held where r²SCAN left them after a search in PBEsol, and corrected for its size", "program": "VASP 6.6.1, with our DFT code for the band gap and the permittivities, and pydefect 0.10.1 for the correction"}, "notes": ["Charges from +4 to 0 were calculated, in a supercell of 60 atoms whose images lie 9.6 Å apart. There, at one mean-value k-point, away from Γ, VASP relaxed 15 defect structures with PBEsol, and then, with r²SCAN, the best at each charge that the defect held. A relaxation stops, often at its first step in the second functional, once it is predicted to gain under 4 meV more in the first or 8 meV in the second, and that gain is counted. One that runs out of steps may have up to 50 meV left. The size correction (after Kumagai and Oba) uses a static permittivity of 21 to 25 by axis.", "Each charge's spin was chosen at a k-point that splits degenerate levels, and in PBEsol unless another came close there, so a higher one may be the true one. Only its likeliest places were calculated, so a lower one may have been missed. Only the nearest neighbours are listed, so longer bonds may be left out.", "The remaining notes are on the crystal's structure and ground state.", "A real form can lie above another if it is made at high pressure or temperature. DFT can also misrank two forms, as r²SCAN puts rutile above anatase, and hcp Co above bcc.", "The gap in r²SCAN is typically 20 to 30% too narrow, by our tests."], "caution": "Some of these results are doubtful; see the notes after them.", "structure": {"cell": {"a": 3.579, "c": 6.418}, "sites": [["Hf", "2d", "1/3", "2/3", 0.2966], ["N", "2d", "1/3", "2/3", 0.6342], ["S", "1a", 0, 0, 0]], "relaxed_in": "r²SCAN", "starting_structure": "a calculated one from the Materials Project"}, "values": {"host_band_gap_eV": 1.76, "stable_charges": [4, 3, 2, 0], "further_charges_may_be_stable": true, "transition_levels": [{"charges": "+4/+3", "above_valence_band_eV": 0.51, "below_conduction_band_eV": 1.26}, {"charges": "+3/+2", "above_valence_band_eV": 0.61, "below_conduction_band_eV": 1.15}, {"charges": "+2/0", "above_valence_band_eV": 1.39, "below_conduction_band_eV": 0.38}]}, "ground_state": {"method": "r²SCAN", "program": "our DFT code", "energy_above_hull_meV_per_atom": 15, "magnetic_order": "none"}, "notes_on_the_results": {"notes": ["VASP then ran HSE06 on five of the defect's structures and on the perfect cell, with the atoms held. Those are the states that were stable in r²SCAN or might become so, with any other spin that lay lowest in PBEsol but that neither of the two could hold, and the hybrid hasn't tested any other charge. The valence-band top is the perfect cell's highest level, moved by r²SCAN's step from its k-point to the true top, and the gap of 1.8 eV is HSE06's by our DFT code. These values leave out spin–orbit coupling, which hardly changes the ground state's gap.", "As the Fermi level rises through the gap, the defect's charge goes from +4 to +3, then +2, then 0. (+4/+3) lies 0.51 eV above the valence-band top and 1.26 eV below the conduction-band bottom. (+3/+2) lies 0.61 eV above the valence-band top and 1.15 eV below the conduction-band bottom. (+2/0) lies 1.39 eV above the valence-band top and 0.38 eV below the conduction-band bottom. It takes more than one electron at once, but there the charge +1 lies 0.05 eV higher, so near that a negative U isn't shown. No negative state was found to be stable in the gap.", "Counting from the valence-band top, the study from r²SCAN's energies, in the same gap, has (+4/+3) at 0.55 eV; (+3/+2) at 0.60 eV; (+2/0) at 1.29 eV.", "At a charge of +4, it has 6 N at 1.99 to 2.42 Å, and 2 Hf atoms have moved 0.7 to 0.8 Å away from it. At a charge of +3, with one unpaired electron and 55% of the atoms' spin on one Hf, it has 2 N at 2.31 Å, 4 S at 2.34 to 2.78 Å and 2 Hf at 2.69 Å. At a charge of +2, it has 4 S at 2.34 to 2.80 Å, 2 N at 2.35 Å and 2 Hf at 2.66 Å. At a charge of 0, it has 6 N at 2.22 Å and 6 Hf at 2.67 Å.", "Where Hf has a partly filled d or f shell, its levels are less sure, since its structures and spins come from semilocal functionals, and a hybrid too can misplace such a shell. No run was made at a negative charge, since the search stops where PBEsol shows no level of the defect's own for more electrons, so such a state isn't ruled out.", "The charge +3 is stable by only 0.05 eV, which is within this method's error, so it may not be stable at all.", "The remaining notes are on the crystal's structure and ground state.", "The crystal lies 15 meV per atom above another structure of this formula, one built by analogy with a form of Zr₂N₂S, in space group P6_3/mmc."], "on_the_method": {"known_error": "This sort of defect wasn't checked systematically, but donors' levels deeper than 0.1 eV were 0.3 eV from measured ones on average, and anion vacancies' 0.5 eV."}}, "run_times": {"this_property": ["Our DFT code, r²SCAN single point (5 atoms, 196 k-points): 5 s on 4 vCPUs (AMD EPYC).", "Our DFT code, HSE06 single point (5 atoms, 243 k-points): 13 s on 16 vCPUs (AMD EPYC).", "Our DFT code, r²SCAN single point with band energies (5 atoms, 320 k-points, bands at 4 k-points): 5 s on 4 vCPUs (AMD EPYC).", "Our DFT code, r²SCAN DFPT Γ-point phonons, permittivity and Born charges with their ground state (5 atoms, 243 k-points, further k-points of its own for the field's response): 32 s on 4 vCPUs (AMD EPYC).", "pydefect, finite-size charge corrections, 22 runs: 2 to 4 s each on 4 vCPUs, summing to 55 s.", "Its runs, timed or not, include those on the perfect crystal, and the semilocal search for the defect's structures."]}}